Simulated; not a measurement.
{"formula": "Y12Co6Au", "space_group": "Im-3", "property": "magnetocrystalline anisotropy and orbital moments", "method": {"name": "r²SCAN with spin–orbit coupling, by second variation with a local stand-in for r²SCAN's exchange–correlation kernel in the spins' response", "program": "dft", "known_error": "We haven't tested its orbital moments against measurements."}, "notes": ["Orbital moments are means over a site's atoms, within atomic spheres, in second variation, and positive where parallel to the atom's spin.", "The finest k-mesh has 125 points, with 241 empty bands and a smearing of 0.1 eV.", "The remaining notes are on the crystal's structure and ground state.", "r²SCAN puts the magnetic metals Cr, Fe and Co too low in energy beside many of their compounds, so one that has been made can seem unstable, most of all where that element is among its competing phases.", "r²SCAN can give a metal moments that are too large, or that the real one lacks, and can choose the wrong order."], "structure": {"cell": {"a": 9.66}, "sites": [["Y", "24g", 0, 0.1916, 0.3002], ["Co", "12e", 0.1118, 0, 0.5], ["Au", "2a", 0, 0, 0]], "relaxed_in": "r²SCAN", "starting_structure": "a calculated one from the Alexandria database"}, "values": {"anisotropy_constant_MJ_per_m3": null, "orbital_moments_μB": {"spins along a": {"Y": -0.003, "Co": 0.042, "Au": -0.004}}}, "ground_state": {"method": "r²SCAN", "program": "dft", "energy_above_hull_meV_per_atom": 52, "magnetic_order": "ferrimagnetic"}, "notes_on_the_results": {"notes": ["Spin–orbit coupling is added to the collinear state by second variation. In r²SCAN the spin moments within atomic spheres are Y −0.11, Co 0.93 μB.", "The crystal and its order are cubic, so to second order in the coupling no direction is favoured. The fourth-order constant that is left isn't calculated. In a metal it is usually some hundredths of a MJ/m³, but can be much more where an atom has a large orbital moment."]}, "run_times": {"this_property": ["r²SCAN single point with force-theorem magnetic anisotropy (19 atoms, 5×5×5 k-mesh, spin-polarised): 64 s on 16 vCPUs (AMD EPYC)."]}}